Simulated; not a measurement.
{"formula": "Pd(IO3)2", "space_group": "Pbca", "property": "relaxed structure and ground state", "method": {"name": "vdW-DF-cx", "program": "VASP 6.6.1", "in_general": "The crystal is relaxed with density functional theory in VASP, a plane-wave PAW code, using vdW-DF-cx, a nonlocal van der Waals functional, with spin. DFT starts from a learned potential's guess (PET-MAD or PET-OMat) where that lies near the starting structure, and from the starting structure too where the guess goes far. A few collinear magnetic orders are tried wherever a moment survives, and the relaxation keeps the starting symmetry unless such an order lowers it. All this is at 0 K, for perfectly ordered crystals, without zero-point energy, spin–orbit coupling or a Hubbard U. VASP gives the energies, forces and stresses, and our own optimiser moves the atoms and the cell, with the stress corrected for the finite cutoff."}, "structure": {"cell": {"a": 5.73, "b": 5.924, "c": 15.093}, "sites": [["Pd", "4a", 0, 0, 0], ["I", "8c", 0.0316, 0.079, 0.3465], ["O", "8c", 0.1253, 0.6688, 0.6052], ["O", "8c", 0.182, -0.0189, 0.4473], ["O", "8c", 0.2375, 0.7287, 0.2842]], "relaxed_in": "vdW-DF-cx", "starting_structure": "a measured one from the Crystallography Open Database", "before_relaxation": {"space_group": "Pbca", "cell": {"a": 5.839, "b": 6.037, "c": 15.071}, "sites": [["Pd", "4a", 0, 0, 0], ["I", "8c", 0.0369, 0.0905, 0.3486], ["O", "8c", 0.1213, 0.6716, 0.6045], ["O", "8c", 0.1838, 0.0044, 0.448], ["O", "8c", 0.2449, 0.7341, 0.2859]]}}, "values": {"volume_Å3_per_atom": 14.23, "density_g_per_cm3": 5.91, "formation_energy_eV_per_atom": -0.342, "band_gap_eV": 1.02, "least_direct_gap_eV": 1.17, "magnetic_order": "none"}, "measured": ["Measured at an unlisted temperature: a = 5.839 Å, b = 6.037 Å and c = 15.071 Å (Sun et al., Inorganic Chemistry, 2010; COD 4316838). The relaxed volume is 3.6% smaller. In the measured cell, the relaxed fractional coordinates put every atom within 0.15 Å of its measured place. One I atom's 3 nearest O in the measured crystal lie at a mean of 1.82 Å, and in the relaxed one the same atoms lie at a mean of 1.86 Å. Either the calculation or the measurement may be at fault, since published coordinates are often much less sure than the cell."], "notes_on_the_results": {"notes": ["Relaxed Pd(IO₃)₂: space group Pbca, 36 atoms in the primitive cell, 14.23 Å³ per atom, 5.91 g/cm³", "Neighbours: Pd has 4 O (2 at 1.99 and 2 at 2.01 Å) [PdO₄ square]. I has 3 O (1 at 1.84, 1 at 1.85 and 1 at 1.89 Å) [IO₃ trigonal pyramid]. O1 has 1 I at 1.89 Å and 1 Pd at 2.01 Å (I–O–Pd 122°). O2 has 1 I at 1.84 Å and 1 Pd at 1.99 Å (I–O–Pd 138°). O3 has 1 I at 1.85 Å.", "The strongest bonds, judged by their lengths, form layers, and the shortest contact between those is I–O at 2.66 Å.", "Formation energy: −0.342 eV per atom, from fcc Pd (space group Fm-3m), solid I₂ (space group Cmce) and O₂ molecules.", "Magnetism: no moments survive from a start with parallel spins.", "Band gap (vdW-DF-cx): 1.02 eV, indirect, from the zone-boundary point k = (0.5, 0.5, 0.5) to a point near k = (0, 0.21, 0). The least direct gap is 1.17 eV, at a point near k = (0, 0.18, 0). Here k is in the reciprocal axes of the conventional cell."]}, "run_times": {"this_calculation": ["The learned potential PET-MAD, first guess at the structure, which DFT may not use (36 atoms): 17 s on 4 vCPUs (Intel Xeon).", "VASP, vdW-DF-cx single point (36 atoms, 12 k-points, spin-polarised, light settings): 4.7 min on 32 vCPUs (AMD EPYC).", "The learned potential PET-OMat, finite-difference Hessian to precondition DFT's relaxation, 2 runs (36 atoms): 11 to 12 s each on 4 vCPUs (Intel Xeon).", "VASP, vdW-DF-cx relaxation, 2 runs (36 atoms): 13 min (36 k-points, 3 steps) and 15 min (12 k-points, 7 steps) on 32 vCPUs (AMD EPYC).", "VASP, vdW-DF-cx single point with band energies (36 atoms, 18 k-points, bands at 89 k-points): 16 min on 32 vCPUs (AMD EPYC).", "Together these used 26 vCPU-hours."]}}